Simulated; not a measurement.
{"title": "Selective deposition: binding and first reactions of Mo(NtBu)₂(NMe₂)₂ [bis(tert-butylimido)bis(dimethylamido)molybdenum] on bare Cu(111)", "notation": "A star marks what is bound to the surface. NtBu is tert-butylimido and NMe₂ is dimethylamido.", "series": [{"series": "Selective deposition: Mo(NtBu)₂(NMe₂)₂ [bis(tert-butylimido)bis(dimethylamido)molybdenum] on each surface", "what_changes": "the surface"}, {"series": "Selective deposition: each precursor on bare Cu(111)", "what_changes": "the precursor"}], "method": {"slab": "The slab was cut from the bulk crystal, with 4 atomic layers. The lowest 2 are held at the bulk's places. Its pattern was then repeated in a wider cell. For this record DFT relaxed all but the 54 held atoms of the slab's 108 (Cu₁₀₈), in a periodic cell of 13.08 by 13.08 Å at 120° (1.48 nm²) that is 30 Å high.", "dft": "Plane-wave PAW DFT, with a cutoff of 510 eV (around which the plane waves fade out), a 3×3 mesh of k-points shifted from Γ by 0.5 and 0.5 of a step, Gaussian smearing of 0.2 eV and a dipole correction. Each gas is one molecule in a box, at the same cutoff. Structures were converged on r²SCAN+rVV10's own forces, to 0.03 eV/Å unless a doubt says otherwise, by our optimiser, in which a learned potential only chooses the next point. Each energy is then a single point with a search for lower electronic states, magnetic ones included. The values in optB88-vdW, rev-vdW-DF2 and RPBE are such single points on r²SCAN+rVV10's structures, and not those methods' own minima or saddles. RPBE has no dispersion term, so can put a state that dispersion binds, as it does a large adsorbed molecule, far too high.", "search_for_poses": "Poses of the whole molecule were proposed by the learned potential PET-MAD-S 1.6.0 and another learned potential, from 240 starts and by brief heating. DFT relaxed 6 of the lowest. The bound state is the lowest that stayed whole, of those and of the reactions' own starts, and a lower one may exist.", "search_for_reactions": "The sorts of reaction were chosen by rule, from the molecule's groups and the face's sites. Each was searched with the potential PET-MAD (PET-MAD-S 1.6, learned from r²SCAN without spin), with D3(BJ) added, from many docked starts at a few sites of each kind and from the lowest poses, by climbing from half-made bonds and by driving them. DFT followed the likeliest paths of the likeliest sorts, going by their tops and by how firmly their products are held. A product is its own path's, and a lower one may lie at another site. A saddle has a negative curvature in DFT, and was followed down on both sides. No barrier was searched for between the gas, the bound state and a path's own start. A lower path, or another reaction altogether, may exist.", "warnings": "The optimiser's points go through the program's interface for dynamics, which can warn of a trajectory's energy whenever the search jumps to an unrelated structure. A real change of electronic state at a given structure shows against its single point, and is then listed as a doubt.", "states": "All of these are r²SCAN+rVV10's, unless a key names another method. An atom's number is its place in the cell, and a bonded neighbour is any atom within about 1.3 times the sum of the covalent radii, which at a saddle can be a mere contact. Energies count from the surface before the step, with any arriving gas far away. An imaginary wavenumber is from DFT's curvature along a direction that the optimiser's model gave, so its size is a lower limit. Where a molecule has no bound empty level, its LUMO is a state of its box. A d band's centre is taken from 10 eV below the Fermi level to 5 eV above. The dipole is the whole cell's, and is positive where its positive end is on top. Lists of vibrations hold the other atoms still, and so can give a smaller imaginary one. Positions are those of the molecule and the atoms that hold it, with the vacuum along +z."}, "known_errors": ["This method's transition states missed our check against measurements: r²SCAN+rVV10 put 18 of 19, mostly of small molecules on silicon and metals, lower against the gas than experiments do, and was off by 0.38 eV on average (76% of their mean size, or 3.7 decades in a rate at 250 °C), and rev-vdW-DF2 by 0.30 eV (59%). A second check judged r²SCAN+rVV10's mean errors by pass marks that we fixed beforehand. Its measurements are mostly of small molecules, and its desorptions mostly of weakly bound ones, near 200 K. The 55 free-energy barriers to desorption from metals were 22% off, mostly too high, which passes, but is no better than guessing one value for all (rev-vdW-DF2 was 30% off, mostly too low, and misses). Without Au and Ag r²SCAN+rVV10's error is 32%, which would miss. The 31 on bare oxides and graphite were 18% off, which passes (rev-vdW-DF2 was 29% off, and misses). The 20 prefactors of desorption were 1.5 decades off, mostly too high, which only just passes, but is no better than guessing one value for all. The 16 free-energy barriers to a first reaction on metals were 26% off, mostly too low, which misses (rev-vdW-DF2 was 26% off, mostly too low, and misses). The 14 free-energy barriers to a layer's decomposition on metals were 51% off, mostly too high, which misses, and is no better than guessing one value for all (rev-vdW-DF2 was 50% off, and misses). The worst was four times too high, in a perfect layer that left its fragments no free site, and 3 more layers gave no value. The 10 chances that a precursor reacts at a collision were 4.2 decades off, too high in 8, which misses, and is no better than guessing one value for all (rev-vdW-DF2 was 4.0 decades off, too high in 8, and misses). About half of those references are our estimates from the dose that saturates a face, whereas the calculation is for its best site. The 12 chances that H₂ or CH₄ reacts at a collision with a metal were 1.6 decades off, too high in 12, which passes (rev-vdW-DF2 was 1.0 decades off, too high in 10, and passes). The 43 full layers' densities were 27% off, which misses. On metals the outcome was right for 42 of 43 molecules that react on heating, and 18 of 27 that leave whole, which misses. Another 5 of its slowest cases hadn't ended. No rate was checked for a precursor of Mo, Ru or Hf, on a native oxide, or for any precursor on a layer.", "In r²SCAN+rVV10, 39 bound states moved by 0.02 eV on average (1% of the binding), and by 0.2 eV at most. The tops of 34 fastest reactions moved by 0.11 eV (11% of the barrier): four were lower by 0.1 to 0.5 eV, and three were higher, the worst by 0.8 and 1.2 eV. Once a slower reaction's top fell by 0.5 eV, which made it the fastest. Both searches share their potentials and their rules for sites, so they can miss the same path.", "Outside the rates, energies are electronic ones, extrapolated to no smearing, with no zero-point, thermal or entropy terms and no spin–orbit coupling. They hold for this slab and coverage, and the slab's size wasn't varied for this case.", "The face is one ideal slab, without steps, defects or impurities other than any that its description names, and it carries one such molecule in each cell.", "These are calculated steps on ideal slabs, and no forecast of whether or where a film grows, even where the methods agree. A rule that we built on such steps called 22 of 50 published cases of selective deposition rightly (44%), where always saying “no selectivity” gets 25."], "binding": {"value": {"quantity": "adsorption energy, which is negative where it binds. With its sign turned it's the barrier to desorption, if none lies in the way of adsorption", "eV": {"r²SCAN+rVV10": -1.97, "optB88-vdW": -1.43, "rev-vdW-DF2": -1.24, "RPBE": 1.94}, "agreement": "The slab's 3 methods with dispersion agree on the sign, and span 0.73 eV, or 37% of r²SCAN+rVV10's value. RPBE, without dispersion, has the opposite sign to r²SCAN+rVV10."}, "relaxed_poses_above_the_lowest_in_r²SCAN+rVV10_eV": "0.00, 0.03, 0.09, 0.10, 0.21, 0.46. These are the relaxations' own energies, before any search for a lower magnetic state.", "held_by": "3 bonds between its N and the face's Cu and 3 bonds between its Mo and the face's Cu", "shortest_distances_Å": {"its N to the face's Cu": 2.09, "its Mo to the face's Cu": 2.87}, "its_most_stretched_bond": "Mo–N, by 5%", "states": {"the surface alone": {"bonded_neighbours_Å": {"Cu82": "9 Cu at 2.50 to 2.52", "Cu94": "9 Cu at 2.50 to 2.52"}, "bader_charges_e": {"Cu82": -0.03, "Cu94": -0.03}, "work_function_eV": 4.94, "d_band_centres_from_the_fermi_level_eV": {"Cu82": -2.64, "Cu94": -2.64}, "dipole_e_Å": 0.01}, "the free molecule": {"bonded_neighbours_Å": {"Mo109": "N114 1.76, N128 1.76, N139 1.97, N148 1.97", "N139": "C140 1.45, C138 1.45, Mo109 1.97", "N148": "C149 1.45, C147 1.45, Mo109 1.97"}, "bader_charges_e": {"Mo109": 2.28, "N139": -1.19, "N148": -1.19}, "homo_lumo_gap_eV": {"r²SCAN+rVV10": 3.37}}, "the bound molecule": {"bonded_neighbours_Å": {"Cu82": "N139 2.09, 9 Cu at 2.52 to 2.68, Mo109 2.87", "Cu94": "N148 2.09, 9 Cu at 2.52 to 2.67, Mo109 2.87", "Mo109": "N128 1.75, N114 1.80, N139 2.06, N148 2.07, Cu82 2.87, Cu94 2.87, Cu83 2.93", "N139": "C138 1.46, C140 1.47, Mo109 2.06, Cu82 2.09", "N148": "C149 1.46, C147 1.47, Mo109 2.07, Cu94 2.09"}, "bader_charges_e": {"Cu82": 0.09, "Cu94": 0.1, "Mo109": 2.1, "N139": -1.15, "N148": -1.15, "sum over the atoms from the gas": -0.11}, "work_function_eV": 3.2, "dipole_e_Å": 1.44}}, "vibrations": {"method": "r²SCAN+rVV10, harmonic, with imaginary wavenumbers written as negative", "moving_atoms": "C12H30MoN4", "zero_point_energy_less_the_reactants_eV": 0.04, "wavenumbers_per_cm": [3129, 3126, 3125, 3112, 3108, 3106, 3100, 3099, 3098, 3097, 3063, 3062, 3059, 3058, 3055, 3047, 3032, 3028, 3025, 3023, 3000, 2997, 2990, 2987, 2949, 2929, 2928, 2914, 2913, 2904, 1508, 1495, 1491, 1484, 1482, 1479, 1476, 1475, 1473, 1472, 1466, 1464, 1462, 1453, 1453, 1447, 1443, 1441, 1438, 1437, 1433, 1431, 1410, 1408, 1405, 1397, 1375, 1373, 1368, 1353, 1230, 1229, 1228, 1225, 1220, 1218, 1216, 1177, 1151, 1140, 1138, 1130, 1129, 1088, 1085, 1044, 1039, 1037, 1037, 1037, 1029, 1027, 951, 944, 926, 917, 914, 913, 912, 911, 813, 806, 625, 573, 568, 548, 536, 517, 497, 469, 456, 438, 386, 382, 377, 365, 340, 334, 327, 319, 308, 304, 297, 292, 282, 277, 270, 254, 242, 231, 226, 214, 210, 208, 195, 191, 186, 185, 176, 174, 129, 106, 90, 85, 82, 69, 53, 45, 39, 35, 34]}, "positions_Å": "Cu82 -1.42 5.10 12.41; Cu83 -1.42 2.46 12.49; Cu94 -3.71 3.77 12.40; Mo109 -2.28 3.93 14.88; C110 -1.54 0.06 15.41; C111 -0.74 1.35 15.54; C112 0.71 1.12 15.12; C113 -0.74 1.79 17.01; N114 -1.36 2.39 14.70; H115 -1.59 -0.28 14.37; H116 -2.57 0.19 15.77; H117 -1.07 -0.74 16.00; H118 1.28 2.05 15.11; H119 1.19 0.42 15.80; H120 0.76 0.67 14.12; H121 -1.75 1.97 17.36; H122 -0.16 2.71 17.13; H123 -0.28 1.00 17.61; C124 -1.54 4.85 18.73; C125 -2.83 4.75 17.92; C126 -3.78 3.73 18.58; C127 -3.52 6.12 17.89; N128 -2.52 4.31 16.58; H129 -1.06 3.88 18.83; H130 -0.84 5.54 18.25; H131 -1.76 5.23 19.73; H132 -4.73 3.68 18.04; H133 -3.33 2.73 18.58; H134 -3.98 4.03 19.61; H135 -2.85 6.89 17.50; H136 -3.81 6.41 18.91; H137 -4.42 6.10 17.28; C138 -1.47 6.76 14.94; N139 -0.99 5.47 14.42; C140 0.37 5.25 14.93; H141 -2.52 6.91 14.71; H142 -1.32 6.80 16.02; H143 -0.91 7.59 14.47; H144 0.79 4.33 14.53; H145 0.37 5.20 16.03; H146 1.02 6.08 14.63; C147 -4.73 2.28 14.91; N148 -4.25 3.57 14.40; C149 -5.14 4.62 14.91; H150 -4.13 1.46 14.50; H151 -5.77 2.11 14.61; H152 -4.68 2.25 16.01; H153 -4.76 5.61 14.67; H154 -5.25 4.52 16.00; H155 -6.14 4.53 14.46"}, "reactions": [{"sort": "scission of its Mo–NMe₂ bond", "equation": "Mo(NtBu)₂(NMe₂)₂ → Mo(NtBu)₂(NMe₂)* + NMe₂*", "reacting_bonds": {"where_the_path's_search_began": "with only the ligand brought to a Cu atom bonded to nine Cu", "bonds_to_break": ["Mo109–N148"], "pairs_that_the_search_drew_together": ["N148–Cu96"]}, "outcome": "One saddle was found on the path. The product has a lower form, which a learned potential found and DFT relaxed, and the way to it wasn't calculated. The reaction energy is that form's.", "values": [{"quantity": "barrier, from the bound molecule to the highest saddle", "eV": {"r²SCAN+rVV10": 0.83, "optB88-vdW": 0.78, "rev-vdW-DF2": 0.79, "RPBE": 0.75}, "agreement": "The slab's 3 methods with dispersion span 0.05 eV, or 6% of r²SCAN+rVV10's value."}, {"quantity": "energy of the highest saddle, from the reactants apart", "eV": {"r²SCAN+rVV10": -1.14, "optB88-vdW": -0.65, "rev-vdW-DF2": -0.44, "RPBE": 2.69}, "agreement": "The slab's 3 methods with dispersion agree on the sign, and span 0.70 eV, or 61% of r²SCAN+rVV10's value. RPBE, without dispersion, has the opposite sign to r²SCAN+rVV10."}, {"quantity": "reaction energy with all the products on the surface, from the reactants apart", "eV": {"r²SCAN+rVV10": -2.28, "optB88-vdW": -1.75, "rev-vdW-DF2": -1.52, "RPBE": 1.54}, "agreement": "The slab's 3 methods with dispersion agree on the sign, and span 0.76 eV, or 33% of r²SCAN+rVV10's value. RPBE, without dispersion, has the opposite sign to r²SCAN+rVV10."}], "states": [{"state": "the path's start", "is": "a minimum", "energy_eV": -1.75, "lengths_Å": {"Mo109–N148": 2.21, "N148–Cu96": 2.15}, "bonded_neighbours_Å": {"Cu96": "N148 2.15, 9 Cu at 2.46 to 2.61", "Mo109": "N128 1.76, N114 1.79, N139 2.12, N148 2.21, Cu100 2.68, Cu99 2.96, Cu82 3.10", "N148": "C149 1.47, C147 1.48, Cu96 2.15, Mo109 2.21"}, "bader_charges_e": {"Cu96": 0.17, "Mo109": 2.05, "N148": -1.12, "sum over the atoms from the gas": -0.15}, "work_function_eV": 3.31, "dipole_e_Å": 1.35, "other_bonds_since_the_reactants": "Cu82–Mo109, Cu82–N139, Cu99–Mo109, Cu99–N114 and Cu100–Mo109 formed"}, {"state": "the saddle", "is": "a saddle", "energy_eV": -1.14, "lengths_Å": {"Mo109–N148": 3.27, "N148–Cu96": 1.91}, "imaginary_wavenumber_per_cm": 82, "bonded_neighbours_Å": {"Cu96": "N148 1.91, 9 Cu at 2.52 to 2.60", "Mo109": "N128 1.76, N114 1.80, N139 2.03, Cu100 2.56, Cu82 2.82, Cu99 2.84", "N148": "C149 1.45, C147 1.45, Cu96 1.91"}, "bader_charges_e": {"Cu96": 0.22, "Mo109": 1.88, "N148": -1.06, "sum over the atoms from the gas": -0.25}, "work_function_eV": 3.5, "dipole_e_Å": 1.19, "other_bonds_since_the_reactants": "Cu82–Mo109, Cu82–N139, Cu99–Mo109, Cu99–N114 and Cu100–Mo109 formed"}, {"state": "the path's end", "is": "a minimum", "energy_eV": -2.0, "lengths_Å": {"Mo109–N148": 4.88, "N148–Cu96": 2.04}, "bonded_neighbours_Å": {"Cu96": "N148 2.04, 9 Cu at 2.50 to 2.69", "Mo109": "N128 1.75, N114 1.81, N139 2.02, Cu100 2.48, Cu82 2.70, Cu99 2.78", "N148": "C147 1.46, C149 1.46, Cu92 1.98, Cu96 2.04"}, "bader_charges_e": {"Cu96": 0.21, "Mo109": 1.83, "N148": -1.09, "sum over the atoms from the gas": -0.4}, "work_function_eV": 3.54, "dipole_e_Å": 1.16, "other_bonds_since_the_reactants": "Cu82–Mo109, Cu82–N139, Cu92–N148, Cu99–Mo109, Cu99–N114 and Cu100–Mo109 formed"}, {"state": "the settled product", "bonded_neighbours_Å": {"Cu96": "N148 2.01, 9 Cu at 2.51 to 2.62", "Mo109": "N128 1.74, N114 1.81, N139 1.96, Cu82 2.52, Cu94 2.77, Cu83 2.84", "N148": "C149 1.46, C147 1.46, Cu96 2.01, Cu92 2.02"}, "bader_charges_e": {"Cu96": 0.18, "Mo109": 1.87, "N148": -1.09}, "work_function_eV": 3.56, "dipole_e_Å": 1.13}], "vibrations_at_its_top": {"method": "r²SCAN+rVV10, harmonic, with imaginary wavenumbers written as negative", "moving_atoms": "C12H30MoN4", "zero_point_energy_less_the_reactants_eV": -0.03, "wavenumbers_per_cm": [3134, 3131, 3130, 3122, 3110, 3110, 3106, 3102, 3099, 3098, 3087, 3071, 3060, 3054, 3041, 3035, 3029, 3025, 3023, 3015, 3006, 3003, 2954, 2951, 2946, 2945, 2928, 2911, 2887, 2860, 1506, 1495, 1489, 1486, 1483, 1477, 1475, 1473, 1472, 1472, 1466, 1459, 1458, 1456, 1452, 1449, 1444, 1442, 1438, 1431, 1430, 1418, 1409, 1404, 1399, 1396, 1375, 1369, 1367, 1357, 1235, 1228, 1222, 1218, 1217, 1213, 1208, 1179, 1161, 1146, 1141, 1132, 1093, 1081, 1072, 1045, 1043, 1036, 1035, 1033, 1032, 1028, 948, 947, 930, 926, 922, 915, 913, 908, 811, 805, 616, 577, 548, 529, 520, 505, 491, 467, 407, 383, 380, 375, 366, 331, 319, 316, 308, 298, 291, 287, 282, 272, 266, 255, 247, 246, 228, 219, 213, 205, 188, 185, 178, 171, 152, 129, 128, 110, 105, 98, 89, 83, 79, 60, 44, 41, 40, 34, -97]}, "positions_Å": {"the saddle": "Cu82 -1.42 4.99 12.32; Cu96 -1.48 10.09 12.26; Cu99 -3.69 6.32 12.41; Cu100 -1.39 7.57 12.13; Mo109 -1.81 6.73 14.51; C110 -5.47 7.95 15.38; C111 -4.74 6.61 15.50; C112 -5.70 5.46 15.21; C113 -4.21 6.45 16.92; N114 -3.61 6.57 14.56; H115 -5.86 8.09 14.37; H116 -4.80 8.78 15.61; H117 -6.31 7.97 16.07; H118 -5.20 4.49 15.22; H119 -6.50 5.45 15.96; H120 -6.18 5.59 14.23; H121 -3.50 7.25 17.16; H122 -3.70 5.49 17.04; H123 -5.04 6.49 17.63; C124 -0.72 6.13 18.16; C125 -0.46 7.39 17.32; C126 -1.06 8.58 18.08; C127 1.05 7.58 17.13; N128 -1.08 7.24 16.02; H129 -1.79 5.97 18.29; H130 -0.29 5.25 17.68; H131 -0.26 6.25 19.14; H132 -2.14 8.47 18.21; H133 -0.61 8.63 19.07; H134 -0.88 9.53 17.58; H135 1.48 6.72 16.62; H136 1.53 7.69 18.10; H137 1.26 8.47 16.53; C138 0.10 4.52 14.90; N139 -1.28 4.78 14.45; C140 -2.15 3.73 15.00; H141 0.77 5.33 14.60; H142 0.13 4.40 15.98; H143 0.47 3.58 14.44; H144 -1.78 2.74 14.71; H145 -3.17 3.85 14.62; H146 -2.16 3.79 16.09; C147 -2.58 10.54 14.95; N148 -1.50 9.96 14.17; C149 -0.24 10.23 14.82; H150 -3.55 10.35 14.46; H151 -2.48 11.63 15.05; H152 -2.61 10.11 15.96; H153 -0.29 9.99 15.89; H154 0.06 11.29 14.74; H155 0.56 9.62 14.38", "the settled product": "Cu82 -1.42 5.06 12.07; Cu83 5.11 13.85 12.15; Cu92 -1.47 12.58 12.31; Cu94 2.85 15.12 12.43; Cu96 -1.47 10.05 12.28; Mo109 4.75 15.53 14.40; C110 1.14 16.89 15.23; C111 1.88 15.59 15.52; C112 0.92 14.40 15.46; C113 2.50 15.66 16.92; N114 2.96 15.35 14.56; H115 0.59 16.83 14.29; H116 1.84 17.73 15.16; H117 0.41 17.10 16.02; H118 1.46 13.47 15.67; H119 0.12 14.52 16.20; H120 0.46 14.31 14.47; H121 3.17 16.52 16.99; H122 3.07 14.75 17.14; H123 1.71 15.77 17.67; C124 6.12 17.37 17.60; C125 5.93 17.89 16.17; C126 4.90 19.02 16.14; C127 7.26 18.39 15.61; N128 5.45 16.81 15.35; H129 5.18 17.00 18.01; H130 6.85 16.55 17.60; H131 6.49 18.17 18.24; H132 3.93 18.69 16.53; H133 5.24 19.86 16.75; H134 4.75 19.37 15.11; H135 7.99 17.58 15.56; H136 7.66 19.19 16.24; H137 7.13 18.78 14.60; C138 6.93 13.75 15.40; N139 5.55 13.83 14.97; C140 4.82 12.61 15.31; H141 7.46 14.68 15.17; H142 6.99 13.57 16.49; H143 7.45 12.93 14.88; H144 5.31 11.74 14.84; H145 3.80 12.67 14.95; H146 4.82 12.45 16.39; C147 -2.66 11.30 14.73; N148 -1.48 11.30 13.86; C149 -0.32 11.21 14.74; H150 -3.60 11.33 14.15; H151 -2.66 12.18 15.39; H152 -2.70 10.40 15.35; H153 -0.29 10.24 15.26; H154 -0.35 12.00 15.50; H155 0.62 11.32 14.19"}}, {"sort": "scission of one of its C–H bonds", "equation": "Mo(NtBu)₂(NMe₂)₂ → C₁₂H₂₉MoN₄* + H*, by C–H scission", "reacting_bonds": {"where_the_path's_search_began": "at a C bonded to three H and one N, with the molecule's H brought to a Cu atom bonded to nine Cu, and its C to a Cu atom bonded to nine Cu", "bonds_to_break": ["C140–H144"], "pairs_that_the_search_drew_together": ["H144–Cu106", "C140–Cu108"]}, "outcome": "One saddle was found on the path. The product has a lower form, which a learned potential found and DFT relaxed, and the way to it wasn't calculated. The reaction energy is that form's.", "values": [{"quantity": "barrier, from the bound molecule to the highest saddle", "eV": {"r²SCAN+rVV10": 1.13, "optB88-vdW": 1.1, "rev-vdW-DF2": 1.06, "RPBE": 0.98}, "agreement": "The slab's 3 methods with dispersion span 0.07 eV, or 6% of r²SCAN+rVV10's value."}, {"quantity": "energy of the highest saddle, from the reactants apart", "eV": {"r²SCAN+rVV10": -0.83, "optB88-vdW": -0.33, "rev-vdW-DF2": -0.17, "RPBE": 2.92}, "agreement": "The slab's 3 methods with dispersion agree on the sign, and span 0.66 eV, or 80% of r²SCAN+rVV10's value. RPBE, without dispersion, has the opposite sign to r²SCAN+rVV10."}, {"quantity": "reaction energy with all the products on the surface, from the reactants apart", "eV": {"r²SCAN+rVV10": -1.39, "optB88-vdW": -0.75, "rev-vdW-DF2": -0.63, "RPBE": 2.45}, "agreement": "The slab's 3 methods with dispersion agree on the sign, and span 0.76 eV, or 55% of r²SCAN+rVV10's value. RPBE, without dispersion, has the opposite sign to r²SCAN+rVV10."}], "states": [{"state": "the saddle", "is": "a saddle", "energy_eV": -0.83, "lengths_Å": {"C140–H144": 1.75, "H144–Cu106": 1.8, "C140–Cu108": 2.89}, "imaginary_wavenumber_per_cm": 747, "bonded_neighbours_Å": {"Cu106": "H144 1.80, 9 Cu at 2.47 to 2.63", "Cu108": "N139 2.17, 9 Cu at 2.49 to 2.63", "C140": "H145 1.09, H146 1.09, N139 1.36", "H144": "Cu90 1.70, Cu106 1.80"}, "bader_charges_e": {"Cu106": 0.04, "Cu108": 0.15, "C140": 0.43, "H144": -0.22, "sum over the atoms from the gas": -0.14}, "work_function_eV": 3.36, "dipole_e_Å": 1.3, "other_bonds_since_the_reactants": "Cu90–H144, Cu95–Mo109, Cu99–Mo109, Cu100–N148 and Cu108–N139 formed"}, {"state": "the settled product", "bonded_neighbours_Å": {"Cu106": "9 Cu at 2.49 to 2.56", "Cu108": "N139 2.04, C140 2.20, 9 Cu at 2.50 to 2.60", "C140": "H145 1.09, H146 1.09, N139 1.38, Cu108 2.20", "H144": "Cu86 1.69, Cu103 1.71, Cu90 1.79"}, "bader_charges_e": {"Cu106": 0.04, "Cu108": 0.2, "C140": 0.24, "H144": -0.31}, "work_function_eV": 3.47, "dipole_e_Å": 1.21}]}, {"sort": "scission of its Mo–NtBu bond", "equation": "Mo(NtBu)₂(NMe₂)₂ → Mo(NtBu)(NMe₂)₂* + NtBu*", "reacting_bonds": {"where_the_path's_search_began": "with the molecule's Mo brought to a Cu atom bonded to nine Cu, and its N to a Cu atom bonded to nine Cu", "bonds_to_break": ["Mo109–N114"], "pairs_that_the_search_drew_together": ["Mo109–Cu82", "N114–Cu83"]}, "outcome": "One saddle was found on the path.", "doubts": ["Some of these results are doubtful; see the notes after them."], "values": [{"quantity": "barrier, from the bound molecule to the highest saddle", "eV": {"r²SCAN+rVV10": 1.16, "optB88-vdW": 1.15, "rev-vdW-DF2": 1.17, "RPBE": 1.47}, "agreement": "The slab's 3 methods with dispersion span 0.02 eV, or 2% of r²SCAN+rVV10's value."}, {"quantity": "energy of the highest saddle, from the reactants apart", "eV": {"r²SCAN+rVV10": -0.81, "optB88-vdW": -0.28, "rev-vdW-DF2": -0.06, "RPBE": 3.41}, "agreement": "The slab's 3 methods with dispersion agree on the sign, and span 0.75 eV, or 93% of r²SCAN+rVV10's value. RPBE, without dispersion, has the opposite sign to r²SCAN+rVV10."}, {"quantity": "reaction energy with all the products on the surface, from the reactants apart", "eV": {"r²SCAN+rVV10": -2.16, "optB88-vdW": -1.56, "rev-vdW-DF2": -1.36, "RPBE": 1.79}, "agreement": "The slab's 3 methods with dispersion agree on the sign, and span 0.80 eV, or 37% of r²SCAN+rVV10's value. RPBE, without dispersion, has the opposite sign to r²SCAN+rVV10."}], "states": [{"state": "the saddle", "is": "a saddle", "energy_eV": -0.81, "lengths_Å": {"Mo109–N114": 2.79, "Mo109–Cu82": 2.46, "N114–Cu83": 1.94}, "imaginary_wavenumber_per_cm": 128, "bonded_neighbours_Å": {"Cu82": "9 Cu at 2.41 to 2.61, Mo109 2.46", "Cu83": "N114 1.94, 9 Cu at 2.51 to 2.73", "Mo109": "N128 1.73, N139 1.96, N148 2.07, Cu82 2.46, Cu104 2.94, Cu84 3.07", "N114": "C111 1.49, Cu83 1.94, Cu94 1.94"}, "bader_charges_e": {"Cu82": -0.2, "Cu83": 0.22, "Mo109": 1.85, "N114": -1.14, "sum over the atoms from the gas": -0.38}, "work_function_eV": 3.45, "dipole_e_Å": 1.23, "other_bonds_since_the_reactants": "Cu84–Mo109, Cu94–N114, Cu104–Mo109 and Cu104–N148 formed"}, {"state": "the path's end", "is": "a minimum", "energy_eV": -2.16, "lengths_Å": {"Mo109–N114": 5.99, "Mo109–Cu82": 3.96, "N114–Cu83": 1.91}, "bonded_neighbours_Å": {"Cu82": "9 Cu at 2.47 to 2.55", "Cu83": "N114 1.91, 9 Cu at 2.48 to 2.65", "Mo109": "N128 1.71, N139 1.94, N148 2.02, Cu104 2.46, Cu105 2.79", "N114": "C111 1.46, Cu94 1.90, Cu98 1.91, Cu83 1.91"}, "bader_charges_e": {"Cu82": 0.02, "Cu83": 0.21, "Mo109": 1.8, "N114": -1.13, "sum over the atoms from the gas": -0.31}, "work_function_eV": 3.26, "dipole_e_Å": 1.38, "other_bonds_since_the_reactants": "Cu94–N114, Cu98–N114, Cu104–Mo109, Cu105–Mo109 and Cu105–N148 formed"}], "notes_on_the_results": {"doubts": ["The relaxation of the path's start ran out of steps, with a largest force of 0.06 eV/Å."]}}], "rates": {"about": "Rates are by transition-state theory, from each named method's energies on r²SCAN+rVV10's structures, with a value for each temperature. The spread is the range of the methods' logarithms. rev-vdW-DF2 and optB88-vdW are close kin, so their agreement shows little. Gases are ideal, with their translation, rigid rotation, symmetry number and spin. Calculated vibrations are r²SCAN+rVV10's harmonic ones, of the whole molecule and of the surface's light atoms that it engages. A small imaginary one counts as real, and any under 50 cm⁻¹ is raised to that. Estimated vibrations come from a rule of ours, which turns a gas's rigid motions into soft vibrations and is fitted to calculated ones, so their prefactors are only typical ones. On 919 calculated states, most of them outside that fit, it misses the free energy's thermal part by 12% on average (about 13-fold in a rate at 280 °C), and by far more with bulky ligands, so it's shifted to match a like calculated state where there is one. Every site is taken to cover 0.2 nm², to match the calculated one, to ignore its neighbours and to trap each molecule that strikes it while it's empty. Desorption follows from that by detailed balance. “At once” marks a constant over kT/h, about 10¹³ s⁻¹, where this theory fails and no spread is given. A reaction's rate is how fast an unreacted site is converted for good, if that were its only reaction. A product can fall back until its by-product leaves, or until a further step uses it up, which is assumed to take a second. Only the time that a site spends unreacted is counted, so a rate can exceed that step's. An H atom that splits off an arriving molecule on a metal is assumed not to return. The rate includes the wait for a molecule, so it can't exceed the collisions, and methods that all reach that limit may still differ on the barrier. Tunnelling, other conformers and a weakly bound molecule's free gliding are left out, so the spread isn't the whole error. These are single steps on an ideal face, and not rates of growth.", "celsius": [150, 250, 350, 450], "gas_pressure_Pa": 10, "log10_collisions_with_a_site_per_second": [4.2, 4.1, 4.1, 4.0], "the_whole_molecule": {"vibrations": "calculated", "entropy_of_adsorption_J_per_mol_K_at_250_C_and_1_bar": -283, "desorption": {"log10_prefactor_per_second_at_250_C": 22.7, "arrhenius_activation_energy_eV_at_250_C": {"r²SCAN+rVV10": 1.91, "rev-vdW-DF2": 1.18, "optB88-vdW": 1.37}, "log10_rate_constant_per_second": {"r²SCAN+rVV10": [-0.1, 4.3, 7.2, 9.3], "rev-vdW-DF2": [8.6, 11.3, "at once", "at once"], "optB88-vdW": [6.3, 9.5, 11.6, 13.1], "spread": [8.7, 7.0, null, null]}}, "log10_share_of_sites_taken_if_it_did_not_react": {"r²SCAN+rVV10": [0.0, -0.4, -3.2, -5.3], "rev-vdW-DF2": [-4.4, -7.2, -9.1, -10.4], "optB88-vdW": [-2.2, -5.4, -7.5, -9.0], "spread": [4.4, 6.8, 5.9, 5.1]}}, "reactions": [{"equation": "Mo(NtBu)₂(NMe₂)₂ → Mo(NtBu)₂(NMe₂)* + NMe₂*", "note": "By r²SCAN+rVV10 at 350 °C its product mostly falls back, so its rate rests on the assumed further step, and would be higher if that is quicker, as when its parts move apart on the metal or one of them desorbs.", "vibrations": "calculated", "over_its_transition_state_from_the_bound_molecule": {"log10_prefactor_per_second_at_250_C": 13.8, "arrhenius_activation_energy_eV_at_250_C": {"r²SCAN+rVV10": 0.8, "rev-vdW-DF2": 0.77, "optB88-vdW": 0.75}, "log10_rate_constant_per_second": {"r²SCAN+rVV10": [4.2, 6.0, 7.3, 8.2], "rev-vdW-DF2": [4.6, 6.4, 7.6, 8.4], "optB88-vdW": [4.8, 6.5, 7.7, 8.5], "spread": [0.6, 0.5, 0.4, 0.3]}}, "log10_reverse_rate_constant_per_second": {"r²SCAN+rVV10": [-2.0, 0.6, 2.4, 3.7], "rev-vdW-DF2": [-1.3, 1.2, 2.8, 4.1], "optB88-vdW": [-1.6, 1.0, 2.7, 3.9], "spread": [0.7, 0.6, 0.4, 0.4]}, "log10_rate_of_first_reaching_its_product_per_site_per_second": {"r²SCAN+rVV10": [3.9, 4.1, 3.8, 2.9], "rev-vdW-DF2": [0.2, -0.8, -1.5, -1.9], "optB88-vdW": [2.6, 1.2, 0.2, -0.5], "spread": [3.7, 4.9, 5.3, 4.8]}, "log10_rate_per_site_per_second_if_it_were_the_only_reaction": {"r²SCAN+rVV10": [3.9, 4.0, 1.8, -0.7], "rev-vdW-DF2": [0.2, -2.0, -4.3, -6.0], "optB88-vdW": [2.6, 0.1, -2.5, -4.4], "spread": [3.7, 6.0, 6.1, 5.3]}}, {"equation": "Mo(NtBu)₂(NMe₂)₂ → C₁₂H₂₉MoN₄* + H*, by C–H scission", "note": "By r²SCAN+rVV10 at 150 °C its H could return within a second, so its rate holds only if that H is carried off.", "vibrations": "calculated", "over_its_transition_state_from_the_bound_molecule": {"log10_prefactor_per_second_at_250_C": 14.1, "arrhenius_activation_energy_eV_at_250_C": {"r²SCAN+rVV10": 1.0, "rev-vdW-DF2": 0.93, "optB88-vdW": 0.97}, "log10_rate_constant_per_second": {"r²SCAN+rVV10": [2.1, 4.4, 6.0, 7.1], "rev-vdW-DF2": [3.0, 5.1, 6.5, 7.6], "optB88-vdW": [2.5, 4.7, 6.2, 7.3], "spread": [0.9, 0.7, 0.5, 0.5]}}, "log10_reverse_rate_constant_per_second": {"r²SCAN+rVV10": [7.0, 8.2, 9.1, 9.7], "rev-vdW-DF2": [8.2, 9.2, 9.9, 10.4], "optB88-vdW": [8.6, 9.5, 10.2, 10.7], "spread": [1.6, 1.3, 1.1, 1.0]}, "log10_chance_that_a_colliding_molecule_reacts_before_it_leaves": {"r²SCAN+rVV10": [0.0, -0.2, -1.3, -2.2], "rev-vdW-DF2": [-5.6, -6.2, -6.6, -6.8], "optB88-vdW": [-3.8, -4.8, -5.4, -5.7], "spread": [5.6, 6.0, 5.3, 4.6]}, "log10_rate_per_site_per_second_if_it_were_the_only_reaction": {"r²SCAN+rVV10": [2.1, 3.8, 2.8, 1.8], "rev-vdW-DF2": [-1.5, -2.1, -2.5, -2.8], "optB88-vdW": [0.3, -0.7, -1.3, -1.7], "spread": [3.6, 5.9, 5.3, 4.6]}}, {"equation": "Mo(NtBu)₂(NMe₂)₂ → Mo(NtBu)(NMe₂)₂* + NtBu*", "note": "By r²SCAN+rVV10 at 350 °C its product mostly falls back, so its rate rests on the assumed further step, and would be higher if that is quicker, as when its parts move apart on the metal or one of them desorbs.", "vibrations": "calculated and estimated", "over_its_transition_state_from_the_bound_molecule": {"log10_prefactor_per_second_at_250_C": 13.8, "log10_rate_constant_per_second": {"r²SCAN+rVV10": [0.3, 2.9, 4.6, 5.9], "rev-vdW-DF2": [0.1, 2.7, 4.5, 5.8], "optB88-vdW": [0.4, 2.9, 4.7, 5.9], "spread": [0.3, 0.2, 0.2, 0.1]}}, "log10_rate_per_site_per_second_if_it_were_the_only_reaction": {"r²SCAN+rVV10": [0.3, 2.4, 0.7, -1.6], "rev-vdW-DF2": [-4.4, -4.5, -5.7, -7.1], "optB88-vdW": [-1.8, -2.5, -4.0, -5.7], "spread": [4.7, 6.9, 6.4, 5.5]}}]}, "run_times": ["placing of the adsorbate's starts, by geometry alone: 16 s on 4 vCPUs (Intel Xeon).", "relaxations with a learned potential, and not DFT, 2 runs (155 atoms): 2 to 50 s each on one shared H100.", "anneals by molecular dynamics, and relaxations with a learned potential, and not DFT, 4 runs (155 atoms): 43 to 78 s each on one shared H100.", "search for poses with the learned potential PET-MAD-S 1.6.0 and D3 (155 atoms): 2,114 s on 16 vCPUs (Intel Xeon).", "r²SCAN+rVV10 relaxation, with the learned potential PET-MAD choosing the steps, 12 runs (108 to 155 atoms): 86 to 8,913 s each on 32 vCPUs (AMD EPYC, Intel Xeon).", "r²SCAN+rVV10 single point, with a search for lower electronic states, 15 runs (108 to 155 atoms): 973 to 3,047 s each on 32 vCPUs (AMD EPYC, Intel Xeon).", "r²SCAN+rVV10 relaxation of a molecule in the DFT code, with the learned potential PET-MAD choosing the steps (47 atoms): 48 s on 16 vCPUs (AMD EPYC).", "r²SCAN+rVV10 single point of a molecule in the DFT code, with a search for lower electronic states (47 atoms): 57 s on 16 vCPUs (AMD EPYC).", "search for the step's paths with the learned potential PET-MAD and D3(BJ), 3 runs (155 atoms): 3,792 to 6,293 s each on 32 vCPUs (AMD EPYC, Intel Xeon).", "r²SCAN+rVV10 search for saddles and their ends in the DFT code, with the learned potential PET-MAD choosing the steps, 3 runs (155 atoms): 10,067 to 23,032 s each on 32 vCPUs (AMD EPYC, Intel Xeon).", "rev-vdW-DF2 single point, with a search for lower electronic states, 4 runs (108 to 155 atoms): 496 to 2,581 s each on 32 vCPUs (AMD EPYC, Intel Xeon).", "optB88-vdW single point, with a search for lower electronic states, 4 runs (108 to 155 atoms): 273 to 2,120 s each on 32 vCPUs (AMD EPYC, Intel Xeon).", "RPBE single point, with a search for lower electronic states, 4 runs (108 to 155 atoms): 526 to 1,928 s each on 32 vCPUs (AMD EPYC, Intel Xeon).", "rev-vdW-DF2 single point of a molecule in the DFT code, with a search for lower electronic states (47 atoms): 36 s on 16 vCPUs (AMD EPYC).", "optB88-vdW single point of a molecule in the DFT code, with a search for lower electronic states (47 atoms): 43 s on 16 vCPUs (AMD EPYC).", "RPBE single point of a molecule in the DFT code, with a search for lower electronic states (47 atoms): 25 s on 16 vCPUs (AMD EPYC).", "rev-vdW-DF2 single points on 3 structures in the DFT code, with a search for lower electronic states, 3 runs (155 atoms): 2,621 to 5,273 s each on 32 vCPUs (AMD EPYC, Intel Xeon).", "optB88-vdW single points on 3 structures in the DFT code, with a search for lower electronic states, 3 runs (155 atoms): 2,463 to 6,289 s each on 32 vCPUs (Intel Xeon).", "RPBE single points on 3 structures in the DFT code, with a search for lower electronic states, 2 runs (155 atoms): 2,447 to 3,321 s each on 32 vCPUs (Intel Xeon).", "RPBE single points on 3 structures in the DFT code, with a search for lower electronic states (155 atoms): 2,236 s on 60 vCPUs (AMD EPYC).", "r²SCAN+rVV10 force constants by finite differences in the DFT code, 50 runs (155 atoms): 1,812 to 15,231 s each on 32 vCPUs (AMD EPYC, Intel Xeon).", "r²SCAN+rVV10 force constants by finite differences in the DFT code, 2 runs (47 atoms): 1,340 to 1,620 s each on 16 vCPUs (AMD EPYC)."]}